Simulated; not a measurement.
{"formula": "SiC", "space_group": "F-43m", "property": "point defect", "of": {"defect": "Rh on Si's site"}, "method": {"name": "r²SCAN supercell at one k-point, searched from several starting structures in PBEsol, corrected for its size, and set against HSE06's band edges, with the energies of the states that are stable or nearly so from a larger supercell of 144 atoms", "program": "VASP 6.6.1, with our DFT code for the band edges and the permittivity, and pydefect 0.10.1 for the correction", "known_error": "Twenty-nine levels of Ti to Cu, nearly all in tetrahedral semiconductors, were 0.2 eV from measured ones on average, but both in gaps of over 3.5 eV were 0.8 too high; formation energies were 0.5 eV off for Schottky and Frenkel pairs, nearly all in halides, and a like calculation of neutral oxygen vacancies was 0.8 eV off; those tests had no larger supercell and no 4d or 5d guest."}, "notes": ["Where Rh has a partly filled d or f shell, its levels are less sure, since r²SCAN misplaces such a shell.", "Each charge's spin was chosen at a k-point that splits degenerate levels, and in PBEsol unless another came close there, so a higher one may be the true one. Only the nearest neighbours are listed, so longer bonds may be left out.", "The remaining notes are on the crystal's structure and ground state.", "The gap in r²SCAN is typically 20 to 30% too narrow, by our tests."], "caution": "Some of these results are doubtful; see the notes after them.", "values": {"host_band_gap_eV": 2.23, "stable_charges": [1, 0], "further_charges_may_be_stable": true, "transition_levels": [{"charges": "+1/0", "above_valence_band_eV": 1.52, "below_conduction_band_eV": 0.71, "kind": "electron localised at the defect"}], "formation_energy_with_fermi_level_at_valence_band_top_eV": {"+1": 3.11, "0": 4.63, "-1": 7.29}, "formation_energy_with_fermi_level_in_mid_gap_eV": 4.22, "growth_for_these_energies": {"favours_the_defect": "most", "chemical_potentials_from_elements_at_0_K_eV": {"Rh": -1.09, "Si": -0.6}, "in_equilibrium_with": ["elemental C", "solid RhSi from the Materials Project"]}, "unpaired_electrons": {"+1": 0, "0": 1}, "capture_of_a_carrier": {"charge_before": 0, "captures": "hole", "zero_phonon_line_eV": 1.52, "relaxation_energy_eV": 0.27, "mean_phonon_energy_meV": 83, "huang_rhys_factor": 3.3, "classical_barrier_to_nonradiative_capture_eV": 1.44, "emission_peak_if_radiative_eV": 1.25, "emission_width_at_300_K_eV": 0.37}}, "structure": {"cell": {"a": 4.356}, "sites": [["Si", "4a", 0, 0, 0], ["C", "4c", 0.25, 0.25, 0.25]], "relaxed_in": "r²SCAN", "starting_structure": "a measured one from the Crystallography Open Database"}, "ground_state": {"method": "r²SCAN", "program": "our DFT code", "energy_above_hull_meV_per_atom": 0, "magnetic_order": "none"}, "notes_on_the_results": {"notes": ["Charges from +1 to −3 were calculated, in a supercell of 72 atoms whose images lie 9.7 Å apart. There, at one mean-value k-point, away from Γ, VASP relaxed 17 defect structures with PBEsol, and then, with r²SCAN, the best at each charge that the defect held. A relaxation stops, often at its first step in the second functional, once it is predicted to gain under 4 meV more in the first or 8 meV in the second, and that gain is counted. One that runs out of steps may have up to 50 meV left. The size correction (after Kumagai and Oba) uses a static permittivity of 9.8.", "Aligned by the mean electrostatic potential, HSE06's valence-band top lies 0.50 eV below r²SCAN's, and its conduction-band bottom 0.01 eV above r²SCAN's, whose gap is 1.72 eV with the supercell's settings. Unless it is said below, a deep level stays put while those edges move, so its depth changes by that edge's shift.", "With r²SCAN, VASP also relaxed the states that are stable or nearly so in a larger supercell, of 144 atoms whose images lie 12.7 Å apart, and corrected them likewise. That changed their energies by −0.04 eV at +1 and +0.02 eV at 0 with the electron trapped. The results include those changes, while the structures, the relaxation that follows a capture and any other state's energy are the first cell's. Counting from the valence-band top, the first cell alone gave (+1/0) at 1.46 eV.", "At the level (+1/0) the electron is localised on a single Rh (one with 4 C neighbours). Its energy is taken from the orbital that it fills, in the distorted cell with that orbital empty, since r²SCAN would spread it out, and moves with the conduction-band bottom from r²SCAN to HSE06. It isn't known whether the defect can turn negative, since no starting structure put a second electron into the first one's distortion.", "At a charge of +1, it has 4 C at 1.99 Å, where Si had 4 C at 1.89 Å. At a charge of 0 the defect has the localised electron. 52% of its orbital is on one Rh, with 17% in all on two C nearby. The Rh's 4 bonds to C, of 1.99 Å, lengthen by 0.03 Å.", "At a charge of 0 the defect can capture a hole from the valence-band top, which frees 1.52 eV. The atoms then move, by 0.7 amu^½ Å in mass-weighted distance, and give 0.27 eV to phonons, so the emission peaks at 1.25 eV. Of that relaxation, 0.10 eV is the correction for the cell's size, mostly for the ions' polarisation beyond it. The motion and its forces are only those within the cell. By the forces that set off that motion, the phonons' mean energy is 83 meV, and so the Huang–Rhys factor is 3.3. That makes the band 0.35 eV wide at half its height in the cold, and 0.37 eV at 300 K. The two states' parabolas cross 1.4 eV up, which is the classical barrier to capture without light. Any error in HSE06's gap passes into these energies. Stiff modes rule the phonons' mean energy, so the Huang–Rhys factor is a lower bound. This isn't the light of a transition within Rh's own d or f shells, which wasn't calculated. In our tests in GaN, this method's emission peaks were 0.15 to 0.9 eV too low.", "With the Fermi level at the valence-band top, the formation energy is 10.14 eV at a charge of −2. By these runs that charge is never stable, and in a larger cell the defect may not keep it.", "The functionals r²SCAN, HSE06 and DD-RSH-CAM agree that this defect can turn positive (a donor level), but not on whether it can also turn negative (an acceptor level): in r²SCAN it is stable at a charge of +1 and 0; in HSE06 and DD-RSH-CAM at +1, 0 and −1. A level counts here however deep it is, and needn't dope the crystal. Further charges may be stable in each. Of the levels that can be compared, (+1/0) differs most: r²SCAN, HSE06 and DD-RSH-CAM put it 68%, 76% and 75% of the way up their gaps, and differ by 8% of the gap. These results aren't independent: each hybrid starts from r²SCAN's structures and spins and tries no other charge, and r²SCAN takes HSE06's band edges.", "Across a series of dopants on Si's site in this crystal, r²SCAN, HSE06 and DD-RSH-CAM mostly agree on the trend of the levels that all three give as values. Among 16 dopants, 63 pairs of those levels have the same charges and lie at least 5% of the gap apart in some functional, and all three put 58 of these pairs in the same order. That leaves out any level that one of them doesn't settle, on which they may agree less. On whether a dopant can turn positive, negative, both or neither anywhere in the gap, they agree for 14 of the 20 whose stable charges all three give."]}, "run_times": {"this_property": ["Our DFT code, r²SCAN single point (2 atoms, 432 k-points): 3 s on 4 vCPUs (AMD EPYC).", "Our DFT code, HSE06 single point with band energies (2 atoms, 432 k-points, bands at 1 k-point): 4 s on 16 vCPUs (AMD EPYC).", "Our DFT code, r²SCAN single point with band energies (2 atoms, 10×10×10 k-mesh, bands at 4 k-points): 3 s on 4 vCPUs (AMD EPYC).", "Our DFT code, r²SCAN DFPT Γ-point phonons, permittivity and Born charges with their ground state (2 atoms, 432 k-points, further k-points of its own for the field's response): 5 s on 4 vCPUs (AMD EPYC).", "pydefect, finite-size charge corrections, 25 runs: 2 to 4 s each on 4 vCPUs (AMD EPYC), summing to 64 s.", "Its runs, timed or not, include those on the perfect crystal, and any on an element, but not those behind its hull of competing phases."]}}